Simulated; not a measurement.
{"reaction": "[TeO(C₂H₄NO₂)(OH)₄]⁻ + C₂H₅NO₂ ⇌ [TeO₂(C₂H₄NO₂)₂(OH)]⁻ + 2 H₂O", "what": "Exchange of hydroxide, oxide or water for C₂H₅NO₂, to give Te(VI) with 2 × glycinate, at a net charge of −1", "ligand": {"name": "glycinate", "as_a_neutral_molecule": "C₂H₅NO₂", "SMILES_without_its_movable_protons,_and_with_its_donors_numbered": "[NH2:1]CC([O-:2])=[O:3]"}, "about": "An equilibrium in water at 25 °C and infinite dilution, of the sort that decides what wet etches, cleans and polishes dissolve and keep in solution. A complex here has one central atom, and is given in its lowest form found, with whatever number of bound waters that has. Ions and ligands are crossed to fill series, so many of these species would really precipitate, polymerise or react further, or form too slowly to be seen, and none of that is considered.", "series": ["Exchange of hydroxide, oxide or water for C₂H₅NO₂, to give M(VI) with 2 × glycinate, at a net charge of −1", "Exchange of hydroxide, oxide or water for L, with a charge of 0, to give Te(VI) with 2 × L, at a net charge of −1", "Exchange of hydroxide, oxide or water for C₂H₅NO₂, to give Te(VI) with n × glycinate, at a net charge of −1", "Exchange of hydroxide, oxide or water for C₂H₅NO₂, to give Te(VI) with 2 × glycinate, at a net charge of q"], "method": {"solvent": "There are two models of the water, both inside a continuum. The fuller one gives each solute 12 explicit outer waters, beyond any that are bound to its centre. The other has no outer waters. The continuum has no hydrogen bonds, and hydrates small or highly charged ions too weakly, so without outer waters a reaction that neutralises charge is often too favourable by many powers of ten.", "structures": "The learned potential OrbMol-v2, with a cheap continuum and corrections from DFT, searched the number of bound waters, the donors, the protons' places, the shape and the conformation. The lowest forms were then relaxed in B3LYP-D4 by PySCF, in C-PCM water with SMD's radii, with def2-SVP on H to F, def2-TZVP on heavier atoms (less the main groups' f functions), and diffuse functions on N, chalcogens and halogens. They were ranked by their free energy in ωB97M-V, the main method, less 8 kJ/mol for each bound water, which is our estimate of its gain from outer waters. The lowest was given outer waters, as were any close second and any likely form with one or two more bound waters, which may last only among outer ones. The lowest of those was then taken, by that method and the potential's vibrations, or by DFT's own where those were in doubt. It's used in every method. The model with no outer waters uses the form from which that cluster was begun, which needn't be its own lowest. Except under its clusters, a species is described below as it is with no outer waters.", "outer_waters": "The learned potential searched about 250 arrangements of the outer waters on that form, and B3LYP-D4 relaxed the whole of the likeliest cluster in which the solute keeps its protons and ligands. Its vibrations are from one-sided differences of DFT's forces, less the potential's estimate of their anharmonic error. A solute X has the chemical potential of X(H₂O)₁₂, less that of (H₂O)₁₂ at a twelfth of the liquid's concentration. One minimum so stands for the liquid's many arrangements. Bound waters may come off as it relaxes, which leaves more than 12 outer ones, and those further ones are subtracted at water's own chemical potential. The solute's conformation isn't searched again among the waters, so it may keep an inner hydrogen bond that they would really open. A free ligand, or an ion with only water's ligands, usually has the mean of two or three independent searches. Any CCSD(T) value with outer waters is ωB97M-V's, plus what CCSD(T) changes in the reaction without them, in which each proton is for this counted as H₃O⁺ less H₂O. There is none if a species has another form among the waters.", "free_energies": "All methods share the terms for nuclear motion: a rigid rotor with B3LYP-D4's unscaled harmonic vibrations, from differences of its forces, with Grimme's free-rotor entropy for modes under about 100 cm⁻¹. Small imaginary wavenumbers, which waters' nearly free turns often give, count as real. The terms include the spin's multiplicity and the symmetry number, which for a complex and its clusters is that of its donors on the nearest ideal polyhedron, halved if it's chiral and its ligand isn't. A linear complex has the whole molecule's, if that is larger. Other forms, conformers and orbital degeneracy aren't counted. Solutes are at 1 mol/L, and water is the pure liquid.", "energies": "Final energies are single points by PySCF, in the def2-TZVPD basis with density fitting, in SMD's continuum of water at 25 °C, with SMD18's radii for Br and I and at least 2 Å for each metal. Elements past Kr have def2's scalar-relativistic core potentials, and there is no other relativity, no spin–orbit coupling and no counterpoise correction. The second continuum is C-PCM, with 1.2 times the van der Waals radii (1.32 Å for H, and at least 2.4 Å for metals) and no surface tensions. The values in a vacuum are on the same structures. There most ions with two or more negative charges don't bind their last electrons, which only the basis holds in. CCSD(T) is a composite estimate of its basis limit in a vacuum, with ωB97M-V's solvation energy added: Hartree–Fock in quadruple zeta, MP2's correlation extrapolated from triple and quadruple zeta (both by PySCF), and Psi4's DLPNO-CCSD(T) less its local MP2 in triple zeta, with its normal cut-offs, but for a tight one on pairs and looser ones on triples. The bases are jun-cc-pV(n+d)Z for H, B to F and Al to Cl, cc-pwCVnZ for the d block, and aug-cc-pwCVnZ less its highest diffuse shell for the heavier p block, with core potentials from Cu on. The d block's outer cores and the heavier p block's d shells are correlated, and other cores are frozen. On 14 small reactions of ours, the local approximation was 0.014 eV (0.6% of their mean size) from canonical CCSD(T) on average, and at most 0.04 eV (3%), and bound every complex a little too weakly.", "water": "With outer waters, a water molecule's chemical potential is the step from (H₂O)₁₂ to (H₂O)₁₃, by the means of about 16 searches of each. Without them, it's that of one molecule in the continuum, at 55.34 mol/L.", "properties": "Charges, spins and Wiberg's bond orders are of ωB97M-V's orbitals in SMD, in intrinsic atomic orbitals that are built on the free atoms' Hartree–Fock orbitals. The frontier levels are that calculation's too, where the lowest empty one is often a diffuse state, and the dipole is about the centre of mass.", "tests": "Of 464 species that were searched again with twice the starts, 13 came out over 14 kJ/mol lower with outer waters, which is 2.5 powers of ten in a constant, and 13 as much higher. The largest fall was 25 kJ/mol. Of 925 searches of outer waters on ions that had several, 1 ended over 25 kJ/mol above their middle one, or the lower of two. Such a stray is left out, but wouldn't be noticed in a complex with a ligand, which nearly always has only one. In 189 reactions with no outer waters, ωB97M-V/def2-QZVPPD was 2.9 kJ/mol from the main method on average (4.2% of their free energies' mean size). In 189 reactions with no outer waters, ωB97M-V by Psi4 was 0.9 kJ/mol from the main method on average (1.3% of their free energies' mean size).", "runs": "The runs below include those on rival forms, whose warnings needn't apply to the forms that are used."}, "results": [{"model": "with 12 outer waters", "equation": "[TeO(C₂H₄NO₂)(OH)₄]⁻ + C₂H₅NO₂ ⇌ [TeO₂(C₂H₄NO₂)₂(OH)]⁻ + 2 H₂O", "known_error": "We found too few measured constants of this sort to check it. As a rough guide, this is the check of our binding constants. Against 553 binding constants that were measured, or follow from measured constants, ωB97M-V's values with 12 outer waters were 2.5 powers of ten off on average (50% of their mean size), with a mean error of +1.8.", "scatter": "Independent searches of one solute's outer waters scatter by about 6 kJ/mol, which here is a standard deviation of about 1.5 in the value.", "log₁₀ K of exchange": {"ωB97M-V": -7.2, "PBE0-D3(BJ)": -5.4, "r²SCAN-D4": -5.9, "CCSD(T)": -5.9}, "agreement": "The 4 methods agree in sign, and span 1.8, or 25% of ωB97M-V's value. They share the structures and the model of the water, whose errors aren't in that spread."}, {"model": "with no outer waters", "equation": "[TeO(C₂H₄NO₂)(OH)₄]⁻ + C₂H₅NO₂ ⇌ [TeO₂(C₂H₄NO₂)₂(OH)]⁻ + 2 H₂O", "known_error": "We found too few measured constants of this sort to check it. As a rough guide, this is the check of our binding constants. Against 553 binding constants that were measured, or follow from measured constants, ωB97M-V's values with no outer waters were 9.3 powers of ten off on average (185% of their mean size), with a mean error of +9.3.", "log₁₀ K of exchange": {"ωB97M-V": -7.0, "PBE0-D3(BJ)": -5.9, "r²SCAN-D4": -6.8, "LC-ωPBE-D3(BJ)": -7.1, "CCSD(T)": -5.6}, "agreement": "The 5 methods agree in sign, and span 1.5, or 21% of ωB97M-V's value. They share the structures and the model of the water, whose errors aren't in that spread.", "in_another_continuum": {"ωB97M-V in C-PCM": -6.4}}], "free_energy's_parts_kJ_per_mol": {"ωB97M-V energy in a vacuum": -60.4, "ωB97M-V SMD solvation": 116.8, "B3LYP-D4 nuclear motion, with spin and symmetry": -16.5, "total with no outer waters": 39.9, "ωB97M-V change to the model with outer waters": 1.5, "total with 12 outer waters": 41.4}, "species": [{"species": "[TeO(C₂H₄NO₂)(OH)₄]⁻", "spin": "singlet", "coordination_number": 6, "shape": "octahedral", "opposite_each_other": ["O and OH", "OH and OH", "OH and amine N of C₂H₄NO₂"], "bonds_to_the_centre": [{"donor": "amine N of C₂H₄NO₂", "B3LYP-D4_lengths_Å": [2.269], "ωB97M-V_bond_orders": [0.38]}, {"donor": "O", "B3LYP-D4_lengths_Å": [1.858], "ωB97M-V_bond_orders": [0.92]}, {"donor": "OH", "B3LYP-D4_lengths_Å": [1.955, 1.978, 1.997, 2.001], "ωB97M-V_bond_orders": [0.64, 0.59, 0.56, 0.56]}], "ωB97M-V_charges_e": {"Te": 2.74, "C₂H₄NO₂": -0.55, "OH, on average": -0.51, "O": -1.14}, "most_positive_proton": {"on": "O", "ωB97M-V_charge_e": 0.409, "B3LYP-D4_bond_length_Å": 0.974}, "ωB97M-V_levels_eV": {"highest filled": -9.999, "lowest empty": -0.192}, "ωB97M-V_dipole_D": 12.47, "ωB97M-V_SMD_solvation_energy_kJ_per_mol": -341.4, "CCSD_T1_diagnostic": 0.0162, "B3LYP-D4_zero_point_energy_kJ_per_mol": 334.3, "symmetry_number": 1, "searched": {"relaxations by the learned potential": 352, "constitutions ranked by DFT": 42, "forms that DFT began to relax": 13}, "other_forms": [{"form": "[TeO₂(C₂H₄NO₂)(OH)₂]⁻", "spin": "singlet", "shape": "octahedral", "donors": {"amine N of C₂H₄NO₂": 1, "carboxyl O of C₂H₄NO₂": 1, "OH": 2, "O": 2}, "free_energy_above_it_with_no_outer_waters_kJ_per_mol": {"ωB97M-V": 7.4, "PBE0-D3(BJ)": 8.3, "r²SCAN-D4": 10.0, "LC-ωPBE-D3(BJ)": 7.8}}], "its_clusters_with_outer_waters": [{"hydrogen_bonds_given_to_the_outer_waters": 4, "hydrogen_bonds_taken_from_them": 8, "ωB97M-V_charge_on_them_e": -0.3, "B3LYP-D4_bonds_to_the_centre_Å": {"amine N of C₂H₄NO₂": [2.223], "O": [1.889], "OH": [1.957, 1.97, 1.974, 1.988]}, "ωB97M-V_chemical_potential_less_that_with_no_outer_waters_kJ_per_mol": -12.1}]}, {"species": "C₂H₅NO₂", "spin": "singlet", "the_ligands'_movable_protons_are_on": {"amine N": 1}, "most_positive_proton": {"on": "N", "ωB97M-V_charge_e": 0.39, "B3LYP-D4_bond_length_Å": 1.029}, "ωB97M-V_most_negative_donor's_charge_e": -0.76, "ωB97M-V_levels_eV": {"highest filled": -9.966, "lowest empty": 1.012}, "ωB97M-V_dipole_D": 15.44, "ωB97M-V_SMD_solvation_energy_kJ_per_mol": -195.6, "CCSD_T1_diagnostic": 0.016, "B3LYP-D4_zero_point_energy_kJ_per_mol": 213.5, "symmetry_number": 1, "searched": {"relaxations by the learned potential": 264, "constitutions ranked by DFT": 4, "forms that DFT began to relax": 11}, "its_clusters_with_outer_waters": [{"hydrogen_bonds_given_to_the_outer_waters": 3, "hydrogen_bonds_taken_from_them": 3, "ωB97M-V_charge_on_them_e": -0.06, "ωB97M-V_chemical_potential_less_that_with_no_outer_waters_kJ_per_mol": -8.4}, {"hydrogen_bonds_given_to_the_outer_waters": 2, "hydrogen_bonds_taken_from_them": 3, "ωB97M-V_charge_on_them_e": -0.11, "ωB97M-V_chemical_potential_less_that_with_no_outer_waters_kJ_per_mol": -5.4}, {"hydrogen_bonds_given_to_the_outer_waters": 3, "hydrogen_bonds_taken_from_them": 5, "ωB97M-V_charge_on_them_e": -0.12, "ωB97M-V_chemical_potential_less_that_with_no_outer_waters_kJ_per_mol": -6.4}]}, {"species": "[TeO₂(C₂H₄NO₂)₂(OH)]⁻", "spin": "singlet", "coordination_number": 6, "shape": "distorted octahedral", "opposite_each_other": ["O and amine N of C₂H₄NO₂", "O and carboxyl O of C₂H₄NO₂", "OH and amine N of C₂H₄NO₂"], "bonds_to_the_centre": [{"donor": "carboxyl O of C₂H₄NO₂", "B3LYP-D4_lengths_Å": [2.148], "ωB97M-V_bond_orders": [0.37]}, {"donor": "amine N of C₂H₄NO₂", "B3LYP-D4_lengths_Å": [2.258, 2.286], "ωB97M-V_bond_orders": [0.4, 0.38]}, {"donor": "O", "B3LYP-D4_lengths_Å": [1.847, 1.851], "ωB97M-V_bond_orders": [0.96, 0.93]}, {"donor": "OH", "B3LYP-D4_lengths_Å": [1.994], "ωB97M-V_bond_orders": [0.57]}], "ωB97M-V_charges_e": {"Te": 2.64, "C₂H₄NO₂, on average": -0.45, "O, on average": -1.12, "OH": -0.49}, "most_positive_proton": {"on": "O", "ωB97M-V_charge_e": 0.412, "B3LYP-D4_bond_length_Å": 0.975}, "ωB97M-V_levels_eV": {"highest filled": -9.993, "lowest empty": -0.761}, "ωB97M-V_dipole_D": 10.62, "ωB97M-V_SMD_solvation_energy_kJ_per_mol": -358.6, "CCSD_T1_diagnostic": 0.0176, "B3LYP-D4_zero_point_energy_kJ_per_mol": 419.5, "symmetry_number": 0.5, "searched": {"relaxations by the learned potential": 264, "constitutions ranked by DFT": 32, "forms that DFT began to relax": 9}, "other_forms": [{"form": "[TeO₂(C₂H₄NO₂)(C₂H₅NO₂)(OH)₂]⁻", "spin": "singlet", "shape": "octahedral", "donors": {"carboxyl O of C₂H₅NO₂": 1, "amine N of C₂H₄NO₂": 1, "O": 2, "OH": 2}, "the_ligands'_movable_protons_are_on": {"amine N": 1}, "free_energy_above_it_with_no_outer_waters_kJ_per_mol": {"ωB97M-V": 7.8, "PBE0-D3(BJ)": 9.9, "r²SCAN-D4": 5.5, "LC-ωPBE-D3(BJ)": 9.1}}, {"form": "[TeO(C₂H₄NO₂)₂(OH)₃]⁻", "spin": "singlet", "shape": "octahedral", "donors": {"amine N of C₂H₄NO₂": 2, "OH": 3, "O": 1}, "free_energy_above_it_with_no_outer_waters_kJ_per_mol": {"ωB97M-V": 7.9, "PBE0-D3(BJ)": 7.7, "r²SCAN-D4": 8.6, "LC-ωPBE-D3(BJ)": 5.7}}], "B3LYP-D4_harmonic_wavenumbers_cm⁻¹": "34 65 74 126 132 136 149 165 180 194 221 238 245 258 267 275 293 321 378 459 518 532 536 587 603 627 728 733 744 758 801 908 912 978 980 1003 1062 1076 1155 1174 1202 1207 1303 1311 1336 1356 1375 1401 1415 1447 1532 1539 1625 1714 3072 3089 3102 3156 3160 3430 3503 3507 3733", "B3LYP-D4_atoms_Å": "Te 0.000 0.000 0.000; N 0.719 -2.063 -0.570; C -0.366 -3.038 -0.458; C -1.338 -2.628 0.641; O -1.254 -1.392 1.050; O -2.152 -3.422 1.093; H 1.484 -2.311 0.098; H 1.090 -1.981 -1.522; H -0.925 -3.093 -1.403; H 0.031 -4.034 -0.217; N 1.463 -0.228 1.742; C 1.186 -1.072 2.923; C 1.572 -2.541 2.709; O 1.273 -3.330 3.635; O 2.179 -2.840 1.640; H 1.551 0.754 2.027; H 2.361 -0.499 1.321; H 1.779 -0.690 3.769; H 0.126 -0.990 3.194; O 1.360 0.742 -1.014; O -1.353 -0.282 -1.437; O -0.863 1.343 0.928; H -0.991 0.068 -2.272", "forms_compared_with_outer_waters": {"about": "Each is from its own search, and as DFT left it. Their free energies are by ωB97M-V and the learned potential's vibrations, and are unsure by about 10 kJ/mol. ", "forms": [{"form": "[TeO₂(C₂H₄NO₂)₂(OH)]⁻", "spin": "singlet", "shape": "octahedral", "donors": {"amine N of C₂H₄NO₂": 2, "carboxyl O of C₂H₄NO₂": 1, "O": 2, "OH": 1}, "free_energy_kJ_per_mol": 0}, {"form": "[TeO₂(C₂H₄NO₂)(C₂H₅NO₂)(OH)₂]⁻", "spin": "singlet", "shape": "octahedral", "donors": {"carboxyl O of C₂H₅NO₂": 1, "amine N of C₂H₄NO₂": 1, "O": 2, "OH": 2}, "the_ligands'_movable_protons_are_on": {"amine N": 1}, "free_energy_kJ_per_mol": 14}]}, "its_clusters_with_outer_waters": [{"hydrogen_bonds_given_to_the_outer_waters": 4, "hydrogen_bonds_taken_from_them": 8, "ωB97M-V_charge_on_them_e": -0.35, "B3LYP-D4_bonds_to_the_centre_Å": {"carboxyl O of C₂H₄NO₂": [2.129], "amine N of C₂H₄NO₂": [2.213, 2.253], "O": [1.865, 1.874], "OH": [1.956]}, "ωB97M-V_chemical_potential_less_that_with_no_outer_waters_kJ_per_mol": -35.3}], "the_first_cluster's_B3LYP-D4_atoms_Å": "Te 0.000 0.000 0.000; N 0.889 -1.998 -0.338; C -0.053 -3.042 0.077; C -0.942 -2.555 1.215; O -0.950 -1.263 1.425; O -1.607 -3.335 1.880; H 1.742 -2.053 0.250; H 1.135 -2.052 -1.356; H -0.698 -3.321 -0.766; H 0.494 -3.930 0.423; N 1.561 0.321 1.593; C 1.464 -0.296 2.931; C 1.846 -1.778 2.969; O 1.539 -2.397 4.018; O 2.450 -2.274 1.976; H 1.494 1.352 1.702; H 2.485 0.126 1.168; H 2.163 0.239 3.595; H 0.453 -0.153 3.328; O 1.185 0.792 -1.217; O -1.341 -0.694 -1.243; O -0.972 1.429 0.700; H -1.655 0.020 -1.881; O 4.339 -0.573 0.810; H 4.144 -0.564 -0.155; H 3.821 -1.323 1.170; O 0.875 3.198 1.752; H 0.082 2.716 1.422; H 1.375 3.389 0.929; O 0.511 0.457 -3.802; H 1.114 0.980 -4.351; H 0.779 0.638 -2.861; O -1.843 3.165 -1.218; H -1.462 2.578 -0.518; H -1.158 3.849 -1.413; O 1.609 -5.119 3.775; H 2.032 -5.305 2.924; H 1.625 -4.130 3.845; O 0.161 4.977 -1.755; H 0.923 4.408 -1.481; H 0.270 5.103 -2.710; O 3.540 -0.366 -1.840; H 4.053 0.267 -2.365; H 2.698 0.106 -1.599; O 2.053 3.276 -0.787; H 1.755 2.338 -0.949; H 3.001 3.298 -0.981; O -3.676 1.079 1.144; H -2.703 1.137 0.996; H -4.040 1.807 0.598; O -2.067 1.137 -3.035; H -1.203 1.045 -3.494; H -1.981 1.949 -2.476; O 1.683 -2.066 -3.066; H 1.171 -1.339 -3.477; H 2.512 -1.614 -2.797; O -4.468 3.284 -0.498; H -3.537 3.345 -0.825; H -4.986 3.009 -1.269"}], "run_times": ["a search by a learned potential (OrbMol-v2, with a cheap continuum), with single points and forces by B3LYP-D4 in C-PCM water in PySCF, 2 runs (22 atoms): 453 to 703 s each on 8 vCPUs (AMD EPYC).", "relaxation of the likeliest forms by B3LYP-D4 in C-PCM water, in PySCF, 2 runs (19 atoms): 438 to 793 s each on 8 vCPUs (AMD EPYC).", "a search by a learned potential (OrbMol-v2, with a cheap continuum), with single points by B3LYP-D4 in C-PCM water in PySCF, 3 runs (3 to 10 atoms): 18 to 89 s each on 8 vCPUs (AMD EPYC, Intel Xeon).", "relaxation of the likeliest forms by B3LYP-D4 in C-PCM water, in PySCF, 3 runs (3 to 10 atoms): 17 to 198 s each on 4 vCPUs (AMD EPYC).", "vibrations by B3LYP-D4 in C-PCM water, in PySCF, 2 runs (3 to 10 atoms): 5 to 87 s each on 4 vCPUs (AMD EPYC).", "def2-TZVPD single points in PySCF, in four functionals in SMD water, and in ωB97M-V also in C-PCM and a vacuum, 8 runs (3 to 19 atoms): 11 to 761 s each on 4 vCPUs (AMD EPYC, Intel Xeon).", "vibrations by B3LYP-D4 in C-PCM water, in PySCF, 5 runs (16 to 26 atoms): 216 to 1,335 s each on 16 vCPUs (AMD EPYC, Intel Xeon).", "a search of outer waters by a learned potential (OrbMol-v2, with a cheap continuum), 6 runs (46 to 62 atoms): 730 to 1,362 s each on 32 vCPUs (AMD EPYC, Intel Xeon).", "relaxation with outer waters by B3LYP-D4 in C-PCM water, in PySCF, 4 runs (46 to 55 atoms): 357 to 1,330 s each on 16 vCPUs (AMD EPYC).", "vibrations with outer waters by B3LYP-D4 in C-PCM water, in PySCF, 9 runs (46 to 59 atoms): 1,447 to 2,690 s each on 32 vCPUs (AMD EPYC, Intel Xeon).", "def2-TZVPD single points in PySCF, in three functionals in SMD water, 3 runs (55 to 62 atoms): 761 to 2,749 s each on 32 vCPUs (AMD EPYC).", "def2-TZVPD single points in PySCF, in three functionals in SMD water, 3 runs (46 atoms): 569 to 579 s each on 16 vCPUs (AMD EPYC).", "a search by a learned potential (OrbMol-v2, with a cheap continuum), with single points and forces by B3LYP-D4 in C-PCM water in PySCF (26 atoms): 1,067 s on 16 vCPUs (AMD EPYC).", "relaxation of the likeliest forms by B3LYP-D4 in C-PCM water, in PySCF (26 atoms): 812 s on 16 vCPUs (Intel Xeon).", "def2-TZVPD single points in PySCF, in four functionals in SMD water, and in ωB97M-V also in C-PCM and a vacuum, 4 runs (23 to 26 atoms): 626 to 1,067 s each on 8 vCPUs (AMD EPYC).", "relaxation with outer waters by B3LYP-D4 in C-PCM water, in PySCF, 2 runs (59 to 62 atoms): 850 to 1,529 s each on 32 vCPUs (AMD EPYC)."]}